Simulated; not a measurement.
{"formula": "LuAgSi", "space_group": "P-62m", "property": "electron–phonon coupling and superconductivity", "method": {"name": "Harmonic phonons and their coupling to the electrons by linear response in r²SCAN, without spin–orbit coupling, and then the isotropic Eliashberg equations, with an assumed μ* of 0.13, the conventional value (arXiv:cond-mat/9604124), which we take at the phonons' root mean square energy", "program": "dft", "known_error": "In our tests on 39 superconductors it gave 0.3 to 5.5 times the measured transition temperature, and typically 1.3 times, on 20 its λ was typically 1.5 times the value inferred from experiment, and a few metals that hardly superconduct, or don't, got transitions of up to 12 K."}, "notes": ["The mesh of phonons stands for a supercell 12 Å wide. The electrons' smearing of 0.4 eV, with which the phonons were calculated, can hide a weak charge-density wave. For the sums over the Fermi surface, the phonons and their coupling were interpolated onto a much denser mesh.", "With an eighth of the points on the mesh for the Fermi surface, λ comes out within 1%. The full mesh's density of states is within 3% of the converged one. The phonons' own mesh wasn't refined. At q = (0, 0, 0.5) and q = (0.5, 0, 0.5) in the reciprocal axes of the cell that is given, where a distortion would double the primitive cell, the phonons are merely interpolated, so an instability there could be missed.", "A transition temperature of zero means that none was found down to 0.1 K."], "caution": "The crystal's structure or ground state is in some doubt; see the notes after the results.", "values": {"electron_phonon_coupling_lambda": 0.13, "lambda_by_the_element_that_moves": {"Lu": 0.05, "Ag": 0.04, "Si": 0.04}, "three_lowest_branches_share_of_lambda_percent": 17, "most_strongly_coupled_share_of_the_zone_that_gives_half_of_lambda_percent": 11, "superconducting_temperature_K": 0.0, "superconducting_temperature_at_other_mu_star_K": {"0.10": 0, "0.16": 0}, "superconducting_temperature_anisotropic_K": 0.0, "sommerfeld_coefficient_with_phonon_enhancement_mJ_per_K2_per_mol_of_formula_units": 1.0, "states_of_both_spins_at_fermi_level_per_eV_per_atom": 0.13, "plasma_energy_eV": 1.5, "root_mean_square_fermi_speed_1e6_m_per_s": 0.36, "coupling_weighted_logarithmic_mean_phonon_energy_meV": 15, "coupling_weighted_root_mean_square_phonon_energy_meV": 22, "lambda_times_mean_square_phonon_energy_meV2": 62, "phonon_energy_below_which_half_of_lambda_lies_meV": 13, "highest_phonon_energy_meV": 38}, "structure": {"cell": {"a": 6.908, "c": 4.108}, "sites": [["Lu", "3f", 0.4188, 0, 0], ["Ag", "3g", 0.7488, 0, 0.5], ["Si", "1a", 0, 0, 0], ["Si", "2d", "1/3", "2/3", 0.5]], "relaxed_in": "r²SCAN", "starting_structure": "a calculated one from the Materials Project"}, "ground_state": {"method": "r²SCAN", "program": "dft", "energy_above_hull_meV_per_atom": 0, "magnetic_order": "none"}, "notes_on_the_results": {"notes": ["The remaining notes are on the crystal's structure and ground state.", "Learned potentials relaxed some other structures of this formula and put them higher, and DFT didn't calculate them, so one may still be lower."]}, "run_times": {"this_property": ["r²SCAN single point, 2 runs (9 atoms): 9 s (96 k-points) and 28 s (588 k-points) on 4 vCPUs (Intel Xeon).", "r²SCAN relaxation (9 atoms, 324 k-points, 3 steps): 39 s on 4 vCPUs (Intel Xeon).", "r²SCAN DFPT electron–phonon coupling with its ground state, Boltzmann resistivity and Eliashberg equations (9 atoms, 324 k-points, 12-point q-mesh, 6,144-point fine k- and q-mesh): 31 min on 60 vCPUs (Intel Xeon).", "Together these used 31 vCPU-hours."]}}